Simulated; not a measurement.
{"formula": "TbPtSn", "space_group": "P-62m", "property": "plasma frequency and Fermi velocity", "method": {"name": "r²SCAN", "program": "Our DFT code and BoltzTraP2 26.3.1", "known_error": "In our tests on 28 metals, its plasma frequencies missed the measured ones by 13% in the median and were mostly too high, most of all in the magnets Fe and FeSn, at 1.7 and 2.6 times the measured."}, "notes": ["BoltzTraP2 interpolated the bands from 108 irreducible k-points. The sums over the Fermi surface are at 300 K, without spin–orbit coupling. The plasma frequency is Drude's, unscreened. All electrons are taken to have one mean free path λ, which isn't calculated. Correlations that make electrons heavier are left out.", "The remaining notes are on the crystal's structure and ground state.", "Tb is calculated as trivalent, with its 4f electrons held in the core, so their moment and levels are left out. Its PAW file is pslibrary's, regenerated with an added f projector that was set by agreement with VASP.", "The ground state's values with spin–orbit coupling are our DFT code's without it, plus the changes that VASP finds in r²SCAN, since our DFT code can't add it with our PAW files that hold 4f electrons in the core."], "values": {"plasma_frequency_eV": 2.88, "rms_fermi_velocity_1e5_m_per_s": 4.91, "resistivity_times_mean_free_path_1e-16_ohm_m2": 29.9, "lowest_plasma_frequency_eV": 2.26, "highest_plasma_frequency_eV": 3.84, "resistivity_times_mean_free_path_along_best_axis_1e-16_ohm_m2": 16.7, "resistivity_times_mean_free_path_along_worst_axis_1e-16_ohm_m2": 49.6}, "structure": {"cell": {"a": 7.485, "c": 4.023}, "sites": [["Tb", "3f", 0.4062, 0, 0], ["Pt", "1a", 0, 0, 0], ["Pt", "2d", "1/3", "2/3", 0.5], ["Sn", "3g", 0.7421, 0, 0.5]], "relaxed_in": "r²SCAN", "starting_structure": "a calculated one from the Materials Project"}, "ground_state": {"method": "r²SCAN", "program": "our DFT code", "energy_above_hull_meV_per_atom": 0, "magnetic_order_without_4f_moments": "none"}, "notes_on_the_results": {"notes": ["The plasma frequency is 2.26 eV in the ab plane and 3.84 along c, with a root mean square of 2.88. On their own k-mesh, these sums have 0.29 states per eV and atom at the Fermi level.", "The resistivity times λ is 49.6 × 10⁻¹⁶ Ω m² in the ab plane and 16.7 along c, with a harmonic mean of 29.9."]}, "run_times": {"this_property": ["Our DFT code, r²SCAN single point with band energies, 2 runs (9 atoms, 270 k-points): 30 s (bands at 56 k-points) and 43 s (bands at 108 k-points) on 4 vCPUs (AMD EPYC).", "Our DFT code, r²SCAN single point with band energies (9 atoms, 270 k-points, bands at 320 k-points): 20 s on 16 vCPUs (AMD EPYC).", "BoltzTraP2, band interpolation and Boltzmann transport, 2 runs (9 atoms, 5 bands): 3 s (108 irreducible k-points) and 4 s (56 irreducible k-points) on 4 vCPUs (AMD EPYC).", "Together these used 11 vCPU-minutes."]}}